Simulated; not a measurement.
{"formula": "CaWO4", "space_group": "I4_1/a", "property": "large polarons", "method": {"name": "r²SCAN, by Fröhlich's model and Feynman's solution of it, from the band masses, the Born charges and the vibrations at Γ", "program": "dft", "known_error": "In our tests on six simple semiconductors and halides, the electrons' coupling lay within 20% of the value that follows from measurements in five (listed by Devreese, arXiv:cond-mat/0004497) and was half of it in CuCl (whose measured phonon we took from memory), and holes, edges of d or f bands and compounds of Pb, Bi or Po weren't tested."}, "notes": ["Spin–orbit coupling is left out. Where an edge is made of the levels of W, other than s levels, it can change that carrier's mass severalfold, and the other values change with the mass.", "Masses are in electron masses, at the polar phonons' energy from each band edge, and α is the Fröhlich coupling. The model leaves out short-range forces, which can trap a carrier whatever its α.", "The remaining notes are on the crystal's structure and ground state.", "In a wide-gap oxide of Ti, V, Nb, Ta, Mo or W, the gap in r²SCAN is typically 0 to 15% below the measured edge of absorption, by our tests."], "structure": {"origin_choice": 2, "cell": {"a": 5.241, "c": 11.345}, "sites": [["Ca", "4a", 0, 0.25, 0.125], ["W", "4b", 0, 0.25, 0.625], ["O", "16f", 0.1539, 0.0086, 0.7109]], "relaxed_in": "r²SCAN", "starting_structure": "a measured one from the Crystallography Open Database"}, "values": {"electron_frohlich_coupling": 5.32, "electron_polaron_binding_meV": 340, "electron_polaron_mass_m_e": null, "hole_frohlich_coupling": 4.88, "hole_polaron_binding_meV": 311, "hole_polaron_mass_m_e": null, "mean_longitudinal_polar_phonon_meV": 59}, "ground_state": {"method": "r²SCAN", "program": "dft", "energy_above_hull_meV_per_atom": 0, "magnetic_order": "none"}, "notes_on_the_results": {"notes": ["ε∞ is 3.61 and ε₀ is 10.3, and 1/ε∞ − 1/ε₀, as a mean over directions, is 0.180. The longitudinal polar modes that screen most lie between 32 and 112 meV. One mean stands for them only roughly.", "Electrons, at Γ: the conductivity mass is 3.7, and α uses ⟨√m⟩² = 3.5. Summed over the polar modes, α is 5.32, and with a mean phonon of 59 meV the length √(ħ/2mω) is 4.3 Å. The polaron is bound by 340 meV, and its mass is 18. With the band's anisotropy, the coupling adds to the polaron's mass, to first order, as α = 5.56 would in a round band. The polaron's mass counts as no value, since at so strong a coupling it rises steeply with any error in α, and the carrier may trap itself.", "Holes, at Γ: the conductivity mass is 3.0, and α uses ⟨√m⟩² = 3.0, over 2 bands. Summed over the polar modes, α is 4.88, and with a mean phonon of 59 meV the length √(ħ/2mω) is 4.6 Å. The polaron is bound by 311 meV, and its mass is 15. With the band's anisotropy, the coupling adds to the polaron's mass, to first order, as α = 5.88 would in a round band. The bands' mixing, which is left out, would make the polaron heavier. By direction and band, the masses run from about 1.1 to 14 or more, so one mass stands for them only roughly. The polaron's mass counts as no value, since at so strong a coupling it rises steeply with any error in α, and the carrier may trap itself.", "Each band within 0.12 eV of an edge is calculated out to 0.4 Å⁻¹ from it, and interpolated smoothly between the calculated directions. The conductivity mass is from the carriers' mean squared speed in those bands, by Boltzmann's weights. Their kT is set to two fifths of the phonons' energy, so that a parabolic band's current would be carried at that energy.", "For the coupling and the range of masses, a band is taken as a parabola in each direction, which understates α and the polaron's mass where it flattens further out. Where it doesn't reach the phonons' energy, the parabola is fitted where it comes nearest to that, and is rough. In the coupling, a split-off band counts by its Boltzmann factor at 300 K, or is left out if it's over 0.04 eV away and flat in some direction. A polaron's mass is the conductivity mass times the factor that Feynman's whole solution gives for the ellipsoid that best fits its band.", "The remaining notes are on the crystal's structure and ground state.", "An estimate puts this formula's other structure higher. It rests on a stored DFT result in the DFT code's r²SCAN+rVV10, shifted by a fit to the scale of the DFT code's r²SCAN. Only the shift depends on a structure that a learned potential relaxed."]}, "run_times": {"this_property": ["r²SCAN DFPT Γ-point phonons, permittivity and Born charges with their ground state (12 atoms, 75 k-points): 3.7 min on 16 vCPUs (Intel Xeon).", "r²SCAN single point with band energies, 2 runs (12 atoms, 75 k-points): 4 s (bands at 10 k-points) and 14 s (bands at 49 k-points) on 4 vCPUs.", "Together these used 61 vCPU-minutes."]}}